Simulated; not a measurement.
{"formula": "NiCu", "space_group": "P6_3/mmc", "property": "magnetic ordering temperature, exchange couplings and magnons", "method": {"name": "r²SCAN linear response, with a classical Monte Carlo", "program": "The DFT code and UppASD 6.0.2"}, "notes": ["The spins are turned slightly, with all the electrons free to relax, and the energy is mapped on E = −Σ J e·e over pairs of unit vectors, so a positive J favours parallel spins.", "The Curie–Weiss temperature is much rougher than an ordering temperature, and can have the wrong sign where couplings compete.", "A coupling's neighbours are the number of such pairs that an atom of its first site has, on average."], "caution": "Some of these results are doubtful; see the notes after them.", "structure": {"cell": {"a": 2.478, "c": 8.193}, "sites": [["Ni", "2c", "1/3", "2/3", 0.25], ["Cu", "2a", 0, 0, 0]], "relaxed_in": "r²SCAN", "starting_structure": "a calculated one from the Alexandria database"}, "values": {"neel_temperature_K": 153, "mean_field_temperature_K": 204, "curie_weiss_temperature_K": 166, "model_keeps_the_order": true, "magnon_bandwidth_meV": 406, "fastest_magnon_speed_km_per_s": 33, "slowest_magnon_speed_km_per_s": 8.2, "mean_spins_with_what_they_induce_μB": {"Ni": 0.38}, "chief_couplings": [{"pair": "Ni–Ni", "distance_Å": 2.48, "neighbours": 6, "spins": "parallel", "J_meV": 6.39}, {"pair": "Ni–Ni", "distance_Å": 4.29, "neighbours": 6, "spins": "parallel", "J_meV": 2.24}, {"pair": "Ni–Ni", "distance_Å": 4.34, "neighbours": 6, "spins": "opposed", "J_meV": -0.72}, {"pair": "Ni–Ni", "distance_Å": 4.96, "neighbours": 6, "spins": "parallel", "J_meV": -1.46}, {"pair": "Ni–Ni", "distance_Å": 6.56, "neighbours": 12, "spins": "parallel", "J_meV": 0.62}, {"pair": "Ni–Ni", "distance_Å": 7.43, "neighbours": 6, "spins": "parallel", "J_meV": -0.6}]}, "ground_state": {"method": "r²SCAN", "program": "dft", "energy_above_hull_meV_per_atom": 49, "magnetic_order": "antiferromagnetic", "kind_of_order_is_decided_in_this_method": false}, "notes_on_the_results": {"notes": ["In this calculation it is a metal.", "All of one atom's couplings add up to: Ni +52.6 meV. In such a sum each counts as positive where it favours this order. The model fades them out between 12 and 24 Å, and each sum is of the faded ones, though the chief couplings are given whole. In the model, parallel spins lie 4.8 meV per spin above this order, with the structure held.", "In the model this order is stable against every small turn, so no spiral, canting or other order lies lower.", "In one direction its order has next to no stiffness, since its layers or chains are hardly coupled or since couplings cancel, and a lone layer or chain of such spins never quite orders. So the Monte Carlo's figure is only an estimate: the temperature at which the order spreads across the finite sample that was simulated, or across one of its layers. Whether and where the real crystal orders would depend on its anisotropy and on quantum fluctuations, which are left out. Couplings that oppose this order cancel 38% of those that favour it. The Monte Carlo's figure is sensitive to errors in that share.", "The magnons are from linear spin-wave theory without anisotropy. The higher magnons would be broadened by the electrons' spin flips. The model holds these small moments at a fixed size, so its magnons may be far off.", "The response is on a k-mesh of 2,400 points, with a smearing of 0.1 eV.", "Moments this small change their size as they turn, which the model leaves out, so the temperatures may be wrong by a factor of two or more.", "A metal's distant couplings converge slowly. In our test on 142 metals of up to 16 atoms, by the force theorem, a k-mesh 1.5 times as fine, with the couplings faded out by 36 Å, changed the mean-field temperature by a median 1%. It changed those stiffnesses and magnon speeds that we would give as values by a median 3%, and one in ten by over 14%, and it reversed the order's stability against small turns in 9 of the metals.", "The remaining notes are on the crystal's structure and ground state.", "Another structure of this formula, one from the Materials Project in space group R-3m, lies 10 meV per atom below the crystal.", "The magnetic order is undecided, since the lowest states are too close to rank with confidence. DFT often gives a metal weak moments that the real one lacks, so this one's may not be real."]}, "run_times": {"this_property": ["r²SCAN single point (4 atoms, 484 k-points, spin-polarised, light settings): 5 s on 4 vCPUs (AMD EPYC).", "r²SCAN single point with exchange couplings (4 atoms, 2,400 k-points, spin-polarised): 5.8 min on 4 vCPUs (Intel Xeon).", "UppASD, classical Heisenberg Monte Carlo temperature scan with the model's ground state and spin waves (2 spins and 2,674 couplings per cell, supercells of some thousands of spins): 13 min on 4 vCPUs (AMD EPYC).", "Together these used 75 vCPU-minutes."]}}